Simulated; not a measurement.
{"formula": "Cd3In2Cl8", "space_group": "C2/m", "property": "effective masses", "method": {"name": "r²SCAN+rVV10 without spin–orbit coupling or phonons, as the bare bands' conductivity masses, averaged over each edge's carriers at 300 K", "program": "The DFT code and BoltzTraP2 26.3.1", "known_error": "In our tests against HSE06 with spin–orbit coupling, r²SCAN's mean masses were 8% off for the electrons of 12 semiconductors and 13% off for the holes of nine, which were mostly too light."}, "notes": ["A carrier's mass is the harmonic mean over directions.", "The distance to the next band is the least at one k-point, among the states within 0.1 eV of the edge.", "Coordinates of k are in the reciprocal axes of the conventional cell.", "The remaining notes are on the crystal's structure and ground state.", "The gap of a halide in r²SCAN+rVV10 is typically 25 to 35% too narrow, by our tests."], "values": {"electron_mass_mₑ": 0.49, "electron_masses_by_direction_mₑ": {"at 29° from [101]": 0.32, "along b": 0.59, "at 15° from [10−1]": 0.82}, "electron_density_of_states_mass_mₑ": 0.51, "effective_density_of_conduction_states_at_300_K_per_cm3": 9.2e+18, "conduction_bottom_at": "zone-boundary point k = (1, 0, 0)", "distance_to_the_next_conduction_band_eV": 0.29, "hole_mass_mₑ": 2.0, "hole_masses_by_direction_mₑ": {"at 9° from the normal to the bc plane": 1.2, "along b": 3.0, "at 9° from c": 3.3}, "hole_density_of_states_mass_mₑ": 6.3, "effective_density_of_valence_states_at_300_K_per_cm3": 4e+20, "valence_top_at": "near k = (0, 0.61, 0)", "distance_to_the_next_valence_band_eV": 0.01}, "structure": {"cell": {"a": 15.332, "b": 7.699, "c": 6.709, "beta": 107.53}, "sites": [["Cd", "2a", 0, 0, 0], ["Cd", "4h", 0, 0.2578, 0.5], ["In", "4i", 0.2735, 0, 0.8383], ["Cl", "4i", 0.0995, 0, 0.4016], ["Cl", "4i", 0.3907, 0, 0.5536], ["Cl", "8j", 0.0981, 0.2384, 0.8935]], "relaxed_in": "r²SCAN+rVV10", "starting_structure": "a calculated one from the Alexandria database"}, "ground_state": {"method": "r²SCAN+rVV10", "program": "dft", "energy_above_hull_meV_per_atom": 39, "magnetic_order": "none"}, "run_times": {"this_property": ["r²SCAN+rVV10 single point with band energies, 6 runs (13 atoms, 30 k-points): from 8 s (bands at 44 k-points) to 43 s (bands at 320 k-points) on 16 vCPUs (Intel Xeon), summing to 2.7 min.", "r²SCAN+rVV10 single point with band energies (13 atoms, 30 k-points, bands at 1 k-point): 15 s on 4 vCPUs (Intel Xeon).", "BoltzTraP2, band interpolation and Boltzmann transport (13 atoms, 5 bands, 706 irreducible k-points): 20 s on 4 vCPUs (AMD EPYC).", "Together these used 45 vCPU-minutes."]}}